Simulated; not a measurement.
{"formula": "ScRh3", "space_group": "Pm-3m", "property": "relaxed structure and ground state", "method": {"name": "rVV10", "program": "VASP 6.6.1", "in_general": "The crystal is relaxed with density functional theory in VASP, a plane-wave PAW code, using rVV10, a nonlocal van der Waals functional, with spin. DFT starts from a learned potential's guess (PET-MAD or PET-OMat) where that lies near the starting structure, and from the starting structure too where the guess goes far. A few collinear magnetic orders are tried wherever a moment survives, and the relaxation keeps the starting symmetry unless such an order lowers it. All this is at 0 K, for perfectly ordered crystals, without zero-point energy, spin–orbit coupling or a Hubbard U. VASP gives the energies, forces and stresses, and our own optimiser moves the atoms and the cell, with the stress corrected for the finite cutoff."}, "values": {"volume_Å3_per_atom": 15.48, "density_g_per_cm3": 9.48, "formation_energy_eV_per_atom": -0.619, "band_gap_eV": 0.0, "magnetic_order": "none"}, "structure": {"cell": {"a": 3.956}, "sites": [["Sc", "1a", 0, 0, 0], ["Rh", "3c", 0, 0.5, 0.5]], "relaxed_in": "rVV10", "starting_structure": "a measured one from the Crystallography Open Database", "before_relaxation": {"space_group": "Pm-3m", "cell": {"a": 3.9}, "sites": [["Sc", "1a", 0, 0, 0], ["Rh", "3c", 0, 0.5, 0.5]]}}, "measured": ["Measured at an unlisted temperature: a = 3.900 Å (Dwight et al., Acta Crystallographica 14, 75, 1961; COD 2310176). The relaxed volume is 4.4% larger."], "notes_on_the_results": {"notes": ["Relaxed ScRh₃: space group Pm-3m, 4 atoms in the primitive cell, 15.48 Å³ per atom, 9.48 g/cm³", "Neighbours: Sc has 12 Rh at 2.80 Å [cuboctahedron]. Rh has 4 Sc at 2.80 Å and 8 Rh at 2.80 Å [cuboctahedron]. The shortest Sc–Sc distance is 3.96 Å.", "Formation energy: −0.619 eV per atom, from hcp Sc (space group P6_3/mmc) and fcc Rh (space group Fm-3m).", "Magnetism: no moments. No lower state came from starting with parallel spins.", "Band gap (rVV10): none, so it is a metal. The density of states at the Fermi level, averaged over about 0.1 eV, is 0.98 per eV per atom."]}, "run_times": {"this_calculation": ["VASP, rVV10 single point, 3 runs (4 atoms, light settings): from 17 s (500 k-points) to 46 s (500 k-points, spin-polarised) on 16 vCPUs, summing to 89 s.", "The learned potential PET-OMat, finite-difference Hessian to precondition DFT's relaxation, 2 runs (4 atoms): 17 to 18 s each on 4 vCPUs (AMD EPYC).", "VASP, rVV10 relaxation, 2 runs (4 atoms, 3 steps): 52 s (500 k-points) and 1.7 min (2,048 k-points) on 16 vCPUs (Intel Xeon).", "VASP, rVV10 single point with band energies (4 atoms, 686 k-points, bands at 100 k-points): 40 s on 16 vCPUs (AMD EPYC).", "Together these used 78 vCPU-minutes."]}}